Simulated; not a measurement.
{"formula": "BaRhPtBi2", "space_group": "P2_1/m", "property": "plasma frequency and Fermi velocity", "method": {"name": "r²SCAN+rVV10", "program": "The DFT code and BoltzTraP2 26.3.1", "known_error": "In our tests on 28 metals, its plasma frequencies missed the measured ones by 13% in the median and were mostly too high, most of all in the magnets Fe and FeSn, at 1.7 and 2.6 times the measured."}, "notes": ["BoltzTraP2 interpolated the bands from 4550 irreducible k-points. The sums over the Fermi surface are at 300 K, without spin–orbit coupling. The plasma frequency is Drude's, unscreened. All electrons are taken to have one mean free path λ, which isn't calculated. Correlations that make electrons heavier are left out."], "structure": {"cell": {"a": 4.929, "b": 4.836, "c": 10.673, "beta": 92.07}, "sites": [["Ba", "2e", 0.237, 0.25, 0.243], ["Rh", "2e", 0.8132, 0.25, 0.005], ["Pt", "2e", 0.2591, 0.25, 0.6284], ["Bi", "2e", 0.292, 0.25, 0.8896], ["Bi", "2e", 0.7503, 0.25, 0.5012]], "relaxed_in": "r²SCAN+rVV10", "starting_structure": "a calculated one from the Open Quantum Materials Database"}, "values": {"plasma_frequency_eV": 3.27, "rms_fermi_velocity_1e5_m_per_s": 4.39, "resistivity_times_mean_free_path_1e-16_ohm_m2": 22.2, "lowest_plasma_frequency_eV": 1.36, "highest_plasma_frequency_eV": 4.19, "resistivity_times_mean_free_path_along_best_axis_1e-16_ohm_m2": 13.6, "resistivity_times_mean_free_path_along_worst_axis_1e-16_ohm_m2": 104}, "ground_state": {"method": "r²SCAN+rVV10", "program": "dft", "energy_above_hull_meV_per_atom": 5, "magnetic_order": "none"}, "notes_on_the_results": {"notes": ["The plasma frequency is 4.19 eV along b, 3.57 along a and 1.36 along c, with a root mean square of 3.27. On their own k-mesh, these sums have 0.54 states per eV and atom at the Fermi level.", "The resistivity times λ is 13.6 × 10⁻¹⁶ Ω m² along b, 19.2 normal to the bc plane and 104 along c, with a harmonic mean of 22.2."]}, "run_times": {"this_property": ["r²SCAN+rVV10 single point with band energies, 13 runs (10 atoms, 168 k-points): from 14 s (bands at 232 k-points) to 54 s (bands at 1,138 k-points) on 16 vCPUs (AMD EPYC), summing to 6.5 min.", "BoltzTraP2, band interpolation and Boltzmann transport, 4 runs (10 atoms, 6 bands): from 4 s (88 irreducible k-points) to 17 s (1,659 irreducible k-points) on 4 vCPUs (AMD EPYC), summing to 32 s.", "BoltzTraP2, band interpolation and Boltzmann transport (10 atoms, 6 bands, 4,550 irreducible k-points): 1.7 min on 32 vCPUs (AMD EPYC).", "Together these used 2.7 vCPU-hours."]}}